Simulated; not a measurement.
{"series": "Responses to fields and strains: ZrO2 with 4 Gd on cation sites and 2 anion vacancies, in a cell of 32 formula units, as a (111) film", "what_changes": "the strain", "about": "These values are gathered from the members' own records, and the series may have further members that aren't given here. A pair of members is compared in the methods that have both. The methods disagree on it if two put it in opposite orders, each by more than any stated margin, and it's otherwise too close to tell if one is within that margin. Signs are counted likewise. A percentage is null where the mean size is within the margin. Agreement between methods doesn't show that they're right.", "quantities": [{"quantity": "the polar phase's static permittivity normal to the film", "methods_and_checks": ["DFT, for one domain at 0 K, from structures that the learned potential PET-MAD proposed. Each functional has its own relaxations. Against measurements, the static permittivity of stress-free cells in r²SCAN+rVV10 had errors of −31 to +145% (8 values) in HfO2 and its alloys and −11 to +27% (6 values) in ZrO2 and its alloys."], "members": [{"member": "-2%", "note": "No value in r²SCAN+rVV10. It relaxed to a structure nearer to the tetragonal phase."}, {"member": "0%", "note": "Its own record lists a doubt. Of two searches for the stress-free polar phase, before any neutral vacancy was added, the less distorted cell was kept, which lay 16% of the way to another phase or variant. The other, at 45%, was 22 meV per formula unit lower in r²SCAN+rVV10.", "r²SCAN+rVV10": 25.3, "r²SCAN": 25.7, "PBEsol": 26.4, "LDA": 29.1}, {"member": "2%", "note": "In every method the polar cell lies 26 to 29% of the way from the pure phase to the tetragonal phase, so its piezoelectric constants can be far from an undistorted one's. Of two searches for the stress-free polar phase, before any neutral vacancy was added, the less distorted cell was kept, which lay 16% of the way to another phase or variant. The other, at 45%, was 22 meV per formula unit lower in r²SCAN+rVV10. The polar phase's ions don't respond linearly to fields of ±1 MV/cm in r²SCAN+rVV10, so its linear values may hold only for much smaller ones.", "r²SCAN+rVV10": 33.7, "r²SCAN": 32.2, "PBEsol": 31.7}], "agreement": {"margin": 0.3, "all methods": {"on_each_member's_sign": {"agree": 2, "disagree": 0}, "on_each_pair's_order": {"agree": 1, "disagree": 0}}, "r²SCAN against r²SCAN+rVV10": {"on_each_member's_sign": {"agree": 2, "disagree": 0}, "on_each_pair's_order": {"agree": 1, "disagree": 0}, "mean_difference": -0.55, "mean_absolute_difference_as_percent_of_the_mean_size": 3.2, "mean_absolute_difference_in_changes_between_members_as_percent_of_their_mean_size": 22.6}, "PBEsol against r²SCAN+rVV10": {"on_each_member's_sign": {"agree": 2, "disagree": 0}, "on_each_pair's_order": {"agree": 1, "disagree": 0}, "mean_difference": -0.45, "mean_absolute_difference_as_percent_of_the_mean_size": 5.3, "mean_absolute_difference_in_changes_between_members_as_percent_of_their_mean_size": 36.9}}}, {"quantity": "the polar phase's e33, in C/m²", "methods_and_checks": ["DFT, for one domain at 0 K, from structures that the learned potential PET-MAD proposed. Each functional has its own relaxations. Signs are for an axis along the polarisation, as counted from the fluorite structure. This quantity wasn't checked against measurements in HfO2 or ZrO2."], "members": [{"member": "-2%", "note": "No value in r²SCAN+rVV10. It relaxed to a structure nearer to the tetragonal phase."}, {"member": "0%", "note": "Its own record lists a doubt. Of two searches for the stress-free polar phase, before any neutral vacancy was added, the less distorted cell was kept, which lay 16% of the way to another phase or variant. The other, at 45%, was 22 meV per formula unit lower in r²SCAN+rVV10.", "r²SCAN": -0.8, "PBEsol": -0.91, "LDA": -0.55}, {"member": "2%", "note": "In every method the polar cell lies 26 to 29% of the way from the pure phase to the tetragonal phase, so its piezoelectric constants can be far from an undistorted one's. Of two searches for the stress-free polar phase, before any neutral vacancy was added, the less distorted cell was kept, which lay 16% of the way to another phase or variant. The other, at 45%, was 22 meV per formula unit lower in r²SCAN+rVV10. The polar phase's ions don't respond linearly to fields of ±1 MV/cm in r²SCAN+rVV10, so its linear values may hold only for much smaller ones.", "r²SCAN": -0.94, "PBEsol": -0.7}]}, {"quantity": "the polar phase's d33 with its plane clamped, in pm/V", "methods_and_checks": ["DFT, for one domain at 0 K, from structures that the learned potential PET-MAD proposed. Each functional has its own relaxations. Signs are for an axis along the polarisation, as counted from the fluorite structure. This quantity wasn't checked against measurements in HfO2 or ZrO2."], "members": [{"member": "-2%", "note": "No value in r²SCAN+rVV10. It relaxed to a structure nearer to the tetragonal phase."}, {"member": "0%", "note": "Its own record lists a doubt. Of two searches for the stress-free polar phase, before any neutral vacancy was added, the less distorted cell was kept, which lay 16% of the way to another phase or variant. The other, at 45%, was 22 meV per formula unit lower in r²SCAN+rVV10.", "r²SCAN": -0.54, "PBEsol": -0.3, "LDA": 2.07}, {"member": "2%", "note": "In every method the polar cell lies 26 to 29% of the way from the pure phase to the tetragonal phase, so its piezoelectric constants can be far from an undistorted one's. Of two searches for the stress-free polar phase, before any neutral vacancy was added, the less distorted cell was kept, which lay 16% of the way to another phase or variant. The other, at 45%, was 22 meV per formula unit lower in r²SCAN+rVV10. The polar phase's ions don't respond linearly to fields of ±1 MV/cm in r²SCAN+rVV10, so its linear values may hold only for much smaller ones.", "r²SCAN": 6.42, "PBEsol": 6.29}]}, {"quantity": "the tetragonal phase's static permittivity normal to the film, with its fourfold axis at about 55° to the film's normal", "methods_and_checks": ["DFT, for one domain at 0 K, from structures that the learned potential PET-MAD proposed. Each functional has its own relaxations. Against measurements, the static permittivity of stress-free cells in r²SCAN+rVV10 had errors of −31 to +145% (8 values) in HfO2 and its alloys and −11 to +27% (6 values) in ZrO2 and its alloys."], "members": [{"member": "-2%", "note": "In r²SCAN+rVV10, r²SCAN and PBEsol the tetragonal cell has distorted with the cell's own period, and only 62 to 67% of the Hf and Zr that could have eight bonds keep them. That can halve its permittivity.", "r²SCAN+rVV10": 40.6, "r²SCAN": 42.5, "PBEsol": 50.0, "LDA": 35.1}, {"member": "0%", "note": "In every method the tetragonal cell has distorted with the cell's own period, and only 57 to 76% of the Hf and Zr that could have eight bonds keep them. That can halve its permittivity.", "r²SCAN+rVV10": 29.6, "r²SCAN": 30.5, "PBEsol": 31.6, "LDA": 29.9}, {"member": "2%", "note": "In every method the tetragonal cell has distorted with the cell's own period, and only 38 to 57% of the Hf and Zr that could have eight bonds keep them. That can halve its permittivity.", "r²SCAN+rVV10": 26.0, "r²SCAN": 26.5, "PBEsol": 27.2, "LDA": 25.9}], "agreement": {"margin": 0.4, "all methods": {"on_each_member's_sign": {"agree": 3, "disagree": 0}, "on_each_pair's_order": {"agree": 3, "disagree": 0}}, "r²SCAN against r²SCAN+rVV10": {"on_each_member's_sign": {"agree": 3, "disagree": 0}, "on_each_pair's_order": {"agree": 3, "disagree": 0}, "mean_difference": 1.1, "mean_absolute_difference_as_percent_of_the_mean_size": 3.4, "mean_absolute_difference_in_changes_between_members_as_percent_of_their_mean_size": 9.6}, "PBEsol against r²SCAN+rVV10": {"on_each_member's_sign": {"agree": 3, "disagree": 0}, "on_each_pair's_order": {"agree": 3, "disagree": 0}, "mean_difference": 4.2, "mean_absolute_difference_as_percent_of_the_mean_size": 13.1, "mean_absolute_difference_in_changes_between_members_as_percent_of_their_mean_size": 56.2}, "LDA against r²SCAN+rVV10": {"on_each_member's_sign": {"agree": 3, "disagree": 0}, "on_each_pair's_order": {"agree": 3, "disagree": 0}, "mean_difference": -1.77, "mean_absolute_difference_as_percent_of_the_mean_size": 6.1, "mean_absolute_difference_in_changes_between_members_as_percent_of_their_mean_size": 39.7}}}]}